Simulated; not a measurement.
{"formula": "Sr3Bi2Te2S4", "space_group": "R-3m", "property": "large polarons", "method": {"name": "r²SCAN+rVV10, by Fröhlich's model and Feynman's solution of it, from the band masses, the Born charges and the vibrations at Γ, with the response to a field in r²SCAN", "program": "dft", "known_error": "In our tests on six simple semiconductors and halides, the electrons' coupling lay within 20% of the value that follows from measurements in five (listed by Devreese, arXiv:cond-mat/0004497) and was half of it in CuCl (whose measured phonon we took from memory), and holes, edges of d or f bands and compounds of Pb, Bi or Po weren't tested."}, "notes": ["Spin–orbit coupling is left out. Where an edge is made of the levels of Bi or Te, other than s levels, it can change that carrier's mass severalfold, and the other values change with the mass.", "Masses are in electron masses, at the polar phonons' energy from each band edge, and α is the Fröhlich coupling. The model leaves out short-range forces, which can trap a carrier whatever its α.", "The remaining notes are on the crystal's structure and ground state.", "The ground state's two gaps alone don't show whether spin–orbit coupling has inverted the bands.", "Without spin–orbit coupling, the gap in r²SCAN+rVV10 of a compound of Pb, Bi or Po can be far wider than the real one, as it is in PbTe and Bi₂Te₃.", "With spin–orbit coupling a gap in r²SCAN+rVV10 is usually too narrow, unless the bands are inverted, so it needn't be nearer the real one than the gap without."], "caution": "Some of these results are doubtful; see the notes after them.", "structure": {"cell": {"a": 4.261, "c": 61.865}, "sites": [["Sr", "3a", 0, 0, 0], ["Sr", "6c", 0, 0, 0.2773], ["Bi", "6c", 0, 0, 0.4458], ["Te", "6c", 0, 0, 0.1923], ["S", "6c", 0, 0, 0.0835], ["S", "6c", 0, 0, 0.3614]], "relaxed_in": "r²SCAN+rVV10", "starting_structure": "a calculated one, made by putting other elements into a structure from the Materials Project or the Crystallography Open Database and relaxing it with the learned potential PET-OMat"}, "values": {"electron_frohlich_coupling": 1.05, "electron_polaron_binding_meV": 25, "electron_polaron_mass_m_e": 0.29, "hole_frohlich_coupling": 2.06, "hole_polaron_binding_meV": 48, "hole_polaron_mass_m_e": 1.7, "mean_longitudinal_polar_phonon_meV": 22}, "ground_state": {"method": "r²SCAN+rVV10", "program": "dft", "energy_above_hull_meV_per_atom": 12, "magnetic_order": "none"}, "notes_on_the_results": {"notes": ["ε∞ is 8.36 and ε₀ is 26.5, and 1/ε∞ − 1/ε₀, as a mean over directions, is 0.0808. The longitudinal polar modes that screen most lie between 6 and 34 meV. One mean stands for them only roughly.", "Electrons, at Γ: the conductivity mass is 0.23, and α uses ⟨√m⟩² = 0.26. Summed over the polar modes, α is 1.05, and with a mean phonon of 23 meV the length √(ħ/2mω) is 25.3 Å. The polaron is bound by 24.6 meV, and its mass is 0.29. With the band's anisotropy, the coupling adds to the polaron's mass, to first order, as α = 1.26 would in a round band. By direction and band, the masses run from about 0.16 to 1.2 or more, so one mass stands for them only roughly.", "Holes, at Γ: the conductivity mass is 1.1, and α uses ⟨√m⟩² = 0.98. Summed over the polar modes, α is 2.06, and with a mean phonon of 23 meV the length √(ħ/2mω) is 13.1 Å. The polaron is bound by 47.9 meV, and its mass is 1.7.", "Each band within 0.12 eV of an edge is calculated out to 0.4 Å⁻¹ from it, and interpolated smoothly between the calculated directions. The conductivity mass is from the carriers' mean squared speed in those bands, by Boltzmann's weights. Their kT is set to two fifths of the phonons' energy, so that a parabolic band's current would be carried at that energy.", "For the coupling and the range of masses, a band is taken as a parabola in each direction, which understates α and the polaron's mass where it flattens further out. Where it doesn't reach the phonons' energy, the parabola is fitted where it comes nearest to that, and is rough. In the coupling, a split-off band counts by its Boltzmann factor at 300 K, or is left out if it's over 0.04 eV away and flat in some direction. A polaron's mass is the conductivity mass times the factor that Feynman's whole solution gives for the ellipsoid that best fits its band.", "With so narrow a calculated gap, ε∞ and a light band's mass can be far off, and the polarons' values with them.", "Spin–orbit coupling more than halves the gap in r²SCAN+rVV10, so these values, which leave it out, may be far off."]}, "run_times": {"this_property": ["r²SCAN+rVV10 finite-difference Γ-point phonons with their ground state (11 atoms, 100 k-points): 54 s on 16 vCPUs (AMD EPYC).", "r²SCAN DFPT permittivity and Born charges with their ground state (11 atoms, 100 k-points, further k-points of its own for the field's response): 41 s on 16 vCPUs (AMD EPYC).", "r²SCAN+rVV10 single point with band energies (11 atoms, 49 k-points, bands at 56 k-points): 11 s on 16 vCPUs (AMD EPYC).", "Together these used 28 vCPU-minutes."]}}